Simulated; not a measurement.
{"formula": "Na3TeO3F3", "space_group": "R3", "property": "orbital make-up of the electronic states", "method": {"name": "r²SCAN, with Löwdin's projections of the states", "program": "our DFT code", "known_error": "In our tests on 61 crystals, our DFT code and VASP agreed within 0.05 eV on a centre and 1 point on a share nine times in ten, but another choice of orbitals often changes a share by 10 to 60% of itself, and typically moves a centre by 0.1 eV, or by 0.3 for an early metal's d and 0.7 for a metal's p."}, "notes": ["Our DFT code projects the states on free atoms' orbitals, made orthogonal by Löwdin's method, and our own script averages over energy, so counts and shares are approximate.", "A shell's centre is the mean energy of the middle 80% of its filled states, over all its element's atoms, and its marks are the means around their 10% and 90% points. Its count includes its share of the bonds, so a formally empty shell has one too.", "What a shell has below the lowest energy that is counted, as in the 2s bands of N, O and F, is left out, so its count can be short.", "Energies are from the valence-band top, and states are counted down to −12 eV, or −17 for Te 5s. A shell may have gaps between its marks, so its centre is a mean and needn't be a level. Weight in a distant band can pull a mark far out, and the centre too.", "The shares of the highest filled and the lowest empty state are means over any states that are degenerate with them. Those within 0.3 eV can differ, since a flatter band nearby can outweigh that state.", "The rest of the states lies in shells that aren't named, such as most elements' outer s, or in no orbital, as between the atoms. At the lowest empty state it is so large that the named shells are a poor description. Most metals' empty p shells aren't projected on, so their neighbours' counts and shares take in part of that weight.", "These states are calculated without spin–orbit coupling, which would split Te 5p.", "The remaining notes are on the crystal's structure and ground state.", "The gap in r²SCAN is typically 20 to 30% too narrow, by our tests."], "structure": {"cell": {"a": 5.659, "c": 14.388}, "sites": [["Na", "3a", 0, 0, 0], ["Na", "3a", 0, 0, 0.2081], ["Na", "3a", 0, 0, 0.4864], ["Te", "3a", 0, 0, 0.7209], ["O", "9b", 0.0191, 0.3978, 0.4399], ["F", "9b", 0.0943, 0.6983, 0.2886]], "relaxed_in": "r²SCAN", "starting_structure": "a calculated one from the Open Quantum Materials Database"}, "values": {"filled_shells": {"Te 5s": {"electrons_per_atom": 0.7, "centre_eV": -8.86, "lower_mark_eV": -9.1, "upper_mark_eV": -6.4}, "Te 5p": {"electrons_per_atom": 1.2, "centre_eV": -4.59, "lower_mark_eV": -6.4, "upper_mark_eV": -1.6}, "O 2p": {"electrons_per_atom": 5.1, "centre_eV": -1.09, "lower_mark_eV": -4.1, "upper_mark_eV": -0.1}, "F 2p": {"electrons_per_atom": 5.7, "centre_eV": -3.75, "lower_mark_eV": -5.6, "upper_mark_eV": -2.4}}, "shares_within_0.3_eV_of_the_valence_band_top_percent": {"O 2p": 95, "F 2p": 2, "the rest": 2}, "shares_within_0.3_eV_of_the_conduction_band_bottom_percent": {"O 2p": 24, "Te 5s": 23, "F 2p": 13, "Te 5p": 3, "the rest": 37}, "shares_of_the_highest_filled_state_percent": {"O 2p": 97, "F 2p": 2, "the rest": 2}, "shares_of_the_lowest_empty_state_percent": {"O 2p": 21, "Te 5s": 21, "F 2p": 12, "Te 5p": 3, "the rest": 43}}, "ground_state": {"method": "r²SCAN", "program": "our DFT code", "energy_above_hull_meV_per_atom": 38, "magnetic_order": "none"}, "run_times": {"this_property": ["Our DFT code, r²SCAN single point with density of states (10 atoms, 6×6×6 k-mesh, 12×12×12 k-mesh for the density of states): 37 s on 16 vCPUs (Intel Xeon)."]}}